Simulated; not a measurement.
{"formula": "LaMgPd4Al2", "space_group": "R-3m", "property": "electric field gradients and quadrupole couplings", "method": {"name": "r²SCAN", "program": "our DFT code", "known_error": "In our tests on 74 crystals, 83 quadrupole couplings of various elements lay typically 10% from the measured ones, and within 25% four times in five, though small ones can be far off."}, "notes": ["The gradients are for atoms at rest. Vzz is the tensor's principal value of largest size. A coupling is the size of eQVzz/h, for the isotope's tabulated quadrupole moment Q (Stone, IAEA, INDC(NDS)-0833, 2021). A site's number counts its element's sites in the structure's order."], "caution": "Some of these results are doubtful; see the notes after them.", "structure": {"cell": {"a": 4.316, "c": 26.634}, "sites": [["La", "3a", 0, 0, 0], ["Mg", "3b", 0, 0, 0.5], ["Pd", "6c", 0, 0, 0.1317], ["Pd", "6c", 0, 0, 0.404], ["Al", "6c", 0, 0, 0.2343]], "relaxed_in": "r²SCAN", "starting_structure": "a calculated one from the Alexandria database"}, "values": {"sites": {"La": {"Vzz_1e21_V_per_m2": -14.5, "asymmetry": 0.0, "isotope": "139La", "quadrupole_coupling_size_MHz": 72.1, "highest_NQR_line_MHz": 15.5}, "Mg": {"Vzz_1e21_V_per_m2": 0.26, "asymmetry": 0.0, "isotope": "25Mg", "quadrupole_coupling_size_MHz": 1.26, "highest_NQR_line_MHz": 0.377}, "Pd1": {"Vzz_1e21_V_per_m2": -0.15, "asymmetry": 0.0, "isotope": "105Pd", "quadrupole_coupling_size_MHz": 2.41, "highest_NQR_line_MHz": 0.722}, "Pd2": {"Vzz_1e21_V_per_m2": 4.39, "asymmetry": 0.0, "isotope": "105Pd", "quadrupole_coupling_size_MHz": 70.0, "highest_NQR_line_MHz": 21.0}, "Al": {"Vzz_1e21_V_per_m2": 1.65, "asymmetry": 0.0, "Vzz_axis": "along c (towards a neighbouring Pd)", "isotope": "27Al", "quadrupole_coupling_size_MHz": 5.85, "highest_NQR_line_MHz": 1.76}}}, "ground_state": {"method": "r²SCAN", "program": "our DFT code", "energy_above_hull_meV_per_atom": 31, "magnetic_order": "none"}, "notes_on_the_results": {"notes": ["By Löwdin's projections, Al's p orbital along the axis of Vzz holds 0.77 electrons, and the two across it 0.84 each on average. These counts move charge from anions to cations, so they compare only between sites with like neighbours, and to about 0.03 electron. In our tests an imbalance of under 0.2 electron followed the gradient poorly.", "The gradient at Pd1 and Pd2 is what is left of large parts that cancel. In our repeats of gradients over 0.3 × 10²¹ V/m² that passed our other checks, our DFT code's and VASP's sizes differed by over a quarter at 3 of 36 sites of Pd and 12 of 55 of Pt.", "At La, Mg, Pd1 and Pd2, a coarser mesh of k-points may change the gradient by up to a quarter, or by 0.04 × 10²¹ V/m² where it is small."]}, "run_times": {"this_property": ["Our DFT code, r²SCAN single point with electric field gradients (8 atoms, 3,200 k-points): 15 s on 16 vCPUs (AMD EPYC).", "Our DFT code, r²SCAN single point with electric field gradients (8 atoms, 1,350 k-points): 24 s on 4 vCPUs (AMD EPYC).", "Our DFT code, r²SCAN single point (8 atoms, 722 k-points): 21 s on 4 vCPUs (AMD EPYC).", "Together these used 7.0 vCPU-minutes."]}}